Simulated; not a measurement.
{"formula": "Y2AuB2", "space_group": "Cmmm", "property": "orbital make-up of the electronic states", "method": {"name": "r²SCAN, with Löwdin's projections of the states", "program": "our DFT code", "known_error": "In our tests on 61 crystals, our DFT code and VASP agreed within 0.05 eV on a centre and 1 point on a share nine times in ten, but another choice of orbitals often changes a share by 10 to 60% of itself, and typically moves a centre by 0.1 eV, or by 0.3 for an early metal's d and 0.7 for a metal's p."}, "notes": ["Our DFT code projects the states on free atoms' orbitals, made orthogonal by Löwdin's method, and our own script averages over energy, so counts and shares are approximate.", "A shell's centre is the mean energy of the middle 80% of its filled states, over all its element's atoms, and its marks are the means around their 10% and 90% points. Its count includes its share of the bonds, so a formally empty shell has one too.", "Energies are from the Fermi level, and states are counted down to −12 eV, or −17 for Y 4d and B 2p. A shell may have gaps between its marks, so its centre is a mean and needn't be a level. Weight in a distant band can pull a mark far out, and the centre too.", "Densities of states are of both spins, and are converged to about 5%, except beside narrow peaks and in dips. Those at the Fermi level are averaged over about 0.1 eV, so beside a steep edge they take in its tail.", "The rest of the states lies in shells that aren't named, such as most elements' outer s, or in no orbital, as between the atoms. Most metals' empty p shells aren't projected on, so their neighbours' counts and shares take in part of that weight.", "The d shell of Y is wide enough to take in part of the neighbours' states, so its weight in the filled states and at the Fermi level can be too high.", "These states are calculated without spin–orbit coupling, which would split Au 5d."], "caution": "The crystal's structure or ground state is in some doubt; see the notes after the results.", "values": {"filled_shells": {"Y 4d": {"electrons_per_atom": 2.0, "centre_eV": -2.62, "lower_mark_eV": -6.9, "upper_mark_eV": -0.2}, "Au 5d": {"electrons_per_atom": 9.6, "centre_eV": -4.93, "lower_mark_eV": -5.5, "upper_mark_eV": -3.9}, "B 2p": {"electrons_per_atom": 2.5, "centre_eV": -3.47, "lower_mark_eV": -7.6, "upper_mark_eV": -0.9}}, "states_at_the_fermi_level_per_eV_per_atom": 0.63, "mean_states_per_eV_per_atom_in_ranges_from_the_fermi_level": {"−1.5 to 0 eV": 0.39, "−0.3 to 0 eV": 0.6, "0 to 0.3 eV": 0.62, "0 to 1.5 eV": 0.48}, "shares_at_the_fermi_level_percent": {"Y 4d": 58, "B 2p": 22, "Au 5d": 3, "the rest": 17}, "states_at_the_fermi_level_per_eV_per_atom_of_its_element": {"Y 4d": 0.91, "Au 5d": 0.08, "B 2p": 0.34}}, "structure": {"cell": {"a": 3.206, "b": 14.534, "c": 3.616}, "sites": [["Y", "4i", 0, 0.1362, 0], ["Au", "2c", 0.5, 0, 0.5], ["B", "4j", 0, 0.2691, 0.5]], "relaxed_in": "r²SCAN", "starting_structure": "a calculated one from the Open Quantum Materials Database"}, "ground_state": {"method": "r²SCAN", "program": "our DFT code", "energy_above_hull_meV_per_atom": 102, "magnetic_order": "ferromagnetic", "kind_of_order_is_decided_in_this_method": false}, "notes_on_the_results": {"notes": ["Within 1.5 eV of the Fermi level the density of states, per eV and atom and averaged over about 0.1 eV, is highest (0.64) at +0.05 eV. It stays above half of that from −0.88 to +1.43 eV. Within 1.5 eV of the Fermi level it is lowest (0.21) at the lower end of that range.", "The remaining notes are on the crystal's structure and ground state.", "The magnetic order is undecided, since the lowest states are too close to rank with confidence. DFT often gives a metal weak moments that the real one lacks, so this one's may not be real."]}, "run_times": {"this_property": ["Our DFT code, r²SCAN single point with density of states, 3 runs (5 atoms, 7,938-point k-mesh for the density of states, spin-polarised): from 44 s to 70 s (both of those: 1,210 k-points) on 16 vCPUs (AMD EPYC), summing to 3.0 min."]}}